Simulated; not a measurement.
{"formula": "Ta4Nb4Pd", "space_group": "I4/mmm", "property": "optical response and colour of a metal", "method": {"name": "r²SCAN", "program": "dft", "known_error": "In our tests on 21 metals, its reflectance near 633 nm missed the measured one by 4 percentage points in the median, but by 19 to 28 in copper, TiN and AuAl₂, and in an earlier test by 38 in VN."}, "notes": ["The spectrum is that of independent particles, without local fields or spin–orbit coupling. The free electrons' damping isn't calculated, but taken as 0.1 eV. The transitions between bands are smeared by 0.1 eV, and their lifetimes, which would smooth peaks and dips, are left out.", "A reflectance is a flat surface's at normal incidence, and the colour is that of its mirror reflection in daylight. They and ε are means over polarisations. The film is free-standing and has that mean ε, and the sunlight is AM1.5G. The sphere is far smaller than the wavelength, and a value for a range is a mean over photon energy.", "The lowest plasmon is taken as the first energy at which ε₁ rises through zero with an ε₂ under 2, or under 5 if that zero is sharp. The strongest peak of energy loss can lie far higher. Over 8 eV ε₁ often grazes zero, so the plasmon can be many eV wide, and another zero could have counted. Its energy hasn't been tested against measurement."], "values": {"unscreened_plasma_energy_of_free_electrons_eV": 5.08, "least_unscreened_plasma_energy_over_polarisations_eV": 4.69, "polarisation_of_plasmon_and_onset": "along c", "lowest_plasmon_eV": 13.61, "interband_onset_eV": null, "reflectance_percent": {"450 nm": 55, "550 nm": 60, "633 nm": 65, "650 nm": 65}, "permittivity_at_633_nm": {"ε1": -9.1, "ε2": 24}, "interband_ε2": {"0.5 eV": 116, "0.75 eV": 72, "1 eV": 53, "1.25 eV": 43, "1.5 eV": 35, "2 eV": 23, "3 eV": 16, "5 eV": 16}, "plasmonic_quality_−ε1/ε2_at_633_nm": 0.38, "colour_CIELAB": {"L*": 82, "a*": 1, "b*": 4, "C*": 5}, "sunlight_absorbed_by_an_opaque_piece_percent": 33, "daylight_through_a_10_nm_film_percent": 20, "width_of_hyperbolic_range_eV": 0.0, "absorption_of_a_small_sphere_in_water_um2_per_um3": {"400 to 700 nm": 13, "700 to 1350 nm": 3.4}, "mean_interband_ε2_from_800_to_2500_nm": 60}, "structure": {"cell": {"a": 9.717, "c": 3.358}, "sites": [["Ta", "8h", 0.3336, 0.3336, 0], ["Nb", "8i", 0.3311, 0, 0], ["Pd", "2a", 0, 0, 0]], "relaxed_in": "r²SCAN", "starting_structure": "a guess, made by putting other elements into another crystal's structure, and relaxing or resizing it with learned potentials"}, "ground_state": {"method": "r²SCAN", "program": "dft", "energy_above_hull_meV_per_atom": 0, "magnetic_order": "none"}, "notes_on_the_results": {"notes": ["The free electrons' plasma energy is 5.08 eV (4.7 across c and 5.8 along c). The plasmon is given for light polarised along c, where the crystal conducts best. That polarisation's ε₁ first rises through zero at 4.18 eV, but with an ε₂ of 13 that is too damped to count as a plasmon. The lowest zero that is sharp, or has little loss, is the plasmon at 13.61 eV.", "For light polarised along c, the ε₂ of the transitions between bands is already over 1 at 0.3 eV, the lowest energy that is looked at, so no onset is given. A clear window, in which it stays under 1 just above the plasmon, is looked for only where the plasmon lies under 5 eV.", "At 633 nm, depending on the polarisation, it reflects 62% across c and 69% along c, a contrast of 6 points by the unrounded values.", "The absorption of a small sphere of it in water has no strong, clear peak between 0.5 and 5 eV, but rises to 33 μm² per μm³ by 5 eV. The sphere's plasmon needs ε₁ near −3.5 and a small ε₂.", "From 4.18 eV to 4.76 eV, ε₁ is negative for one polarisation and positive for another. But to count as hyperbolic it has to be larger in size than ε₂ in both, and no such range is 0.05 eV wide. Within that stretch it comes nearest at 4.56 eV, where ε is −0.61 + 14i across c and 1.1 + 15i along c."]}, "run_times": {"this_property": ["r²SCAN single point with independent-particle optics (9 atoms, 375 k-points, 92 empty bands): 23 min on 4 vCPUs (AMD EPYC)."]}}